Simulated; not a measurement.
{"formula": "SrAg5", "space_group": "P6/mmm", "property": "relaxed structure and formation energy", "method": {"name": "r²SCAN", "program": "dft", "known_error": "On alloys and other crystals with few anions or none in our tests, it missed measured formation enthalpies by 0.05 eV per atom and volumes by 1.5% on average."}, "notes": ["A learned potential took the relaxation's first steps, and DFT finished it. No distortion of lower symmetry was looked for, except any that an order of spins or orbitals brings, so the crystal may be unstable against one.", "The hull is built from a list of measured and predicted phases of these elements, in the same method. Most of those were relaxed by a learned potential and then loosely by DFT, which in a few left the potential's cell as it was.", "In our tests the cohesive energies of 22 transition metals missed by 0.4 eV per atom on average, and a compound carries its elements' errors in proportion.", "The states at the Fermi level are averaged over about 0.1 eV.", "A label such as Ag1 counts that element's sites, in the structure's order.", "The formation energy is relative to fcc Sr (ferromagnetic in r²SCAN, unlike the real metal; the moments lower it by about 8 meV per atom) and fcc Ag."], "values": {"formation_energy_eV_per_atom": -0.181, "energy_above_hull_meV_per_atom": 0, "cohesive_energy_eV_per_atom": 2.87, "band_gap_eV": 0.0, "states_at_fermi_level_per_eV_per_atom": 0.38, "unenhanced_sommerfeld_coefficient_mJ_per_K2_per_mol_of_atoms": 0.88, "density_g_per_cm3": 8.02, "volume_Å3_per_atom": 21.63, "magnetic_order": "none", "dimensions_of_bonding": 3, "is_polar": false, "nearest_neighbours_Å": {"Ag–Ag": 2.83, "Sr–Ag": 3.29}, "neighbours": {"Sr": "18 Ag (6 at 3.29 and 12 at 3.67 Å)", "Ag1": "9 Ag (6 at 2.83 and 3 at 3.29 Å) and 3 Sr at 3.29 Å", "Ag2": "8 Ag (4 at 2.83 and 4 at 2.85 Å) and 4 Sr at 3.67 Å [icosahedron]"}, "lowest_mixture_of_other_formulas": [{"formula": "Sr2Ag17", "space_group": "R-3m", "share_of_atoms": 0.731, "formation_energy_eV_per_atom": -0.108, "structure_is_from": "Alexandria"}, {"formula": "SrAg2", "space_group": "Imma", "share_of_atoms": 0.269, "formation_energy_eV_per_atom": -0.287, "structure_is_from": "the Materials Project"}], "energy_above_that_mixture_meV_per_atom": -25}, "measured": ["Measured at an unlisted temperature: a = 5.644 Å and c = 4.631 Å (Zeitschrift für Metallkunde 61, 906, 1970; COD 1509930). The relaxed volume is 1.6% larger.", "Measured: density 8.16 g/cm³ (hexagonal).", "Measured: volume 21.29 Å³/atom (diffraction).", "Measured: volume 21.47 Å³/atom (diffraction)."], "structure": {"cell": {"a": 5.705, "c": 4.604}, "sites": [["Sr", "1a", 0, 0, 0], ["Ag", "2c", "1/3", "2/3", 0], ["Ag", "3g", 0.5, 0, 0.5]], "relaxed_in": "r²SCAN", "before_relaxation": {"source": "a measured one from the Crystallography Open Database", "space_group": "P6/mmm", "cell": {"a": 5.644, "c": 4.631}, "sites": [["Sr", "1a", 0, 0, 0], ["Ag", "2c", "1/3", "2/3", 0], ["Ag", "3g", 0.5, 0, 0.5]]}}, "notes_on_the_results": {"notes": ["Learned potentials relaxed some other structures of this formula and put them higher, and DFT didn't calculate them. The nearest is in space group R32, and is estimated to lie about 160 meV per atom higher.", "The relaxed crystal is itself among the listed phases, one from the Materials Project, and the Materials Project or the COD lists a sample in its space group.", "No lower state came from starting with parallel spins."]}, "run_times": {"relaxation_and_ground_state": ["r²SCAN single point, 5 runs (6 atoms): from 5 s (288 k-points, light settings) to 17 s (288 k-points, spin-polarised, light settings) on 4 vCPUs, summing to 63 s.", "r²SCAN relaxation (6 atoms, 392 k-points, 4 steps): 28 s on 4 vCPUs (Intel Xeon).", "r²SCAN relaxation (6 atoms, 891 k-points, 4 steps): 9 s on 16 vCPUs (AMD EPYC).", "r²SCAN single point with band energies (6 atoms, 441 k-points, bands at 152 k-points): 9 s on 4 vCPUs (AMD EPYC).", "Together these used 9.1 vCPU-minutes."]}}